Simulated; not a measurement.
{"formula": "BiPdSbO6", "space_group": "P-31c", "property": "Mössbauer parameters", "of": {"nucleus": "121Sb"}, "method": {"name": "r²SCAN", "program": "dft", "known_error": "In our tests its isomer shifts missed 16 measured ones by 0.5 mm/s on average, and its quadrupole couplings missed 83 measured ones of various elements, three of them Sb's, by 10% in the median."}, "notes": ["The parameters are for atoms at rest. Velocities are for the γ ray of 37.13 keV. The coupling is eQVzz, for the ground level's tabulated quadrupole moment Q of −543 mb (Stone, IAEA, INDC(NDS)-0833, 2021).", "The isomer shift is against InSb, from the density at the nucleus by a straight line that is fitted to the measured shifts of 16 sites. In our tests that line put InSb itself at +0.47 mm/s, and not at zero. How well it ranks similar crystals hasn't been tested.", "Spin–orbit coupling is left out, which can move the gradients at and beside Bi and Sb. In our tests it moved some heavy elements' by next to nothing, and Bi's in Bi₂Se₃ by over half.", "The remaining notes are on the crystal's structure and ground state.", "In our tests on compounds of Rh, Ir, Pd, Pt or Au with oxygen or a halogen, the gap in r²SCAN was typically 30 to 50% narrower than HSE06's, which may itself be too wide."], "structure": {"cell": {"a": 5.239, "c": 9.979}, "sites": [["Bi", "2b", 0, 0, 0], ["Pd", "2c", "1/3", "2/3", 0.25], ["Sb", "2d", "2/3", "1/3", 0.25], ["O", "12i", 0.0008, 0.3648, 0.6404]], "relaxed_in": "r²SCAN", "starting_structure": "a calculated one from the Alexandria database"}, "values": {"sites": {"Sb": {"isomer_shift_mm_per_s": 7.17, "quadrupole_coupling_mm_per_s": -2.31, "Vzz_1e21_V_per_m2": 5.26, "asymmetry": 0, "Vzz_axis": "along c"}}}, "ground_state": {"method": "r²SCAN", "program": "dft", "energy_above_hull_meV_per_atom": 0, "magnetic_order": "none"}, "notes_on_the_results": {"notes": ["By Löwdin's projections, Sb's valence shell holds 1.03 s and 1.78 p electrons, of which the p orbital along the axis of Vzz holds 0.58 electrons, and the two across it 0.60 each on average. These counts move charge from anions to cations, so they compare only between sites with like neighbours, and to about 0.03 electron. In our tests an imbalance of under 0.2 electron followed the gradient poorly. In a few test crystals an s electron was worth about −19 mm/s of shift, and a p electron +1."]}, "run_times": {"this_property": ["r²SCAN single point with electric field gradients (18 atoms, 196 k-points): 12 s on 4 vCPUs (AMD EPYC).", "r²SCAN single point (18 atoms, 196 k-points): 20 s on 4 vCPUs (AMD EPYC).", "Together these used 2.1 vCPU-minutes."]}}